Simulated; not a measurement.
{"formula": "C12H12CoS", "space_group": "C2", "property": "spin–orbit splittings at the band edges", "method": {"name": "r²SCAN with spin–orbit coupling", "program": "dft", "known_error": "In our tests on 11 semiconductors with no atom heavier than tellurium, r²SCAN's split-off energies were typically 5% under the measured ones (in Carrier and Wei, arXiv:cond-mat/0403409), while its gaps are usually too narrow, and its spin splittings have had only one test against measurement (Sakano et al., arXiv:1205.3005)."}, "notes": ["The bands, and so the gap, were made self-consistent with spin–orbit coupling, with no atom moved.", "Coordinates of k are in the reciprocal axes of the conventional cell."], "caution": "The crystal's structure or ground state is in some doubt; see the notes after the results.", "values": {"r²SCAN_gap_without_the_coupling_eV": 1.32, "r²SCAN_gap_with_the_coupling_eV": 1.31, "valence_top_at": "near k = (0.08, 0.47, −0.08)", "conduction_bottom_at": "near k = (0, 0, 0.33)", "valence_spin_splitting_meV": 0, "conduction_spin_splitting_meV": 19, "conduction_spin_splitting_coefficient_α_eV_Å": 0.11}, "structure": {"cell": {"a": 16.282, "b": 5.898, "c": 11.694, "beta": 117.72}, "sites": [["Co", "4c", 0.0453, 0.0092, 0.4432], ["C", "4c", 0.041, 0.1405, 0.2792], ["C", "4c", 0.0524, 0.3199, 0.3673], ["C", "4c", 0.0643, 0.6595, 0.9221], ["C", "4c", 0.1175, 0.9872, 0.3385], ["C", "4c", 0.1344, 0.275, 0.4835], ["C", "4c", 0.1743, 0.0701, 0.4656], ["C", "4c", 0.1845, 0.9385, 0.7491], ["C", "4c", 0.1899, 0.1536, 0.802], ["C", "4c", 0.1503, 0.5829, 0.0383], ["C", "4c", 0.1559, 0.3711, 0.0943], ["C", "4c", 0.2625, 0.7984, 0.8013], ["C", "4c", 0.2714, 0.223, 0.9075], ["H", "4c", 0.0176, 0.1212, 0.8155], ["H", "4c", 0.0062, 0.4614, 0.3513], ["H", "4c", 0.0078, 0.5378, 0.8938], ["H", "4c", 0.0402, 0.8218, -0.0596], ["H", "4c", 0.1286, 0.8344, 0.2965], ["H", "4c", 0.0775, 0.6858, 0.8396], ["H", "4c", 0.1306, 0.2662, 0.76], ["H", "4c", 0.0959, 0.2595, 0.0553], ["H", "4c", 0.1609, 0.376, 0.5703], ["H", "4c", 0.2354, 0.9874, 0.5387], ["H", "4c", 0.2592, 0.6322, 0.7598], ["H", "4c", 0.2743, 0.3886, 0.9499], ["S", "4c", 0.083, 0.8204, 0.6196]], "relaxed_in": "r²SCAN+rVV10", "starting_structure": "a measured one from the Crystallography Open Database"}, "ground_state": {"method": "r²SCAN+rVV10", "program": "dft", "energy_above_hull_meV_per_atom": 180, "magnetic_order": "none"}, "notes_on_the_results": {"notes": ["Without the coupling, neither edge is a threefold level that lies clear of the other bands, so no split-off energy is given.", "Spins at the valence edge: the band's two branches lie within 1 meV of each other. The edge is a valley away from the k-points at which time reversal makes them meet, so it has no linear coefficient.", "Spins at the conduction edge: the band's two branches lie 19 meV apart. The edge lies 0.101 Å⁻¹ from the zone-boundary point k = (0, 0, 0.5), where time reversal makes them meet, and 4.1 meV lower than the band there. Near that point they part by 2αk, with a linear coefficient α of 0.11 eV Å roughly along [1 0 3] and next to nothing across it. The spins keep mostly to one axis, along [1 0 −1]. Their component along it makes up 100% of their squared length, with each direction of k weighted by its splitting squared. Rashba's pattern makes up 41% of the spins' squared length, with the same weights.", "The remaining notes are on the crystal's structure and ground state.", "The crystal's relaxation moved far from the starting structure.", "Its volume ends 6% smaller and its cell's a ends 6% shorter than in the measured structure from which it began. The calculation leaves out thermal and zero-point expansion.", "In our tests on crystals of molecules, so narrow a gap in r²SCAN+rVV10 was typically 40 to 50% narrower than HSE06's."]}, "run_times": {"this_property": ["r²SCAN single point, 2 runs (52 atoms): 18 s (24 k-points) and 40 s (100 k-points) on 16 vCPUs (Intel Xeon).", "r²SCAN single point with band energies, 2 runs (52 atoms, 24 k-points): 42 s (bands at 55 k-points) and 44 s (bands at 62 k-points) on 16 vCPUs (Intel Xeon).", "r²SCAN+SOC single point with band energies (52 atoms, 24 k-points, with a search for the band edges over many further k-points): 1.8 min on 16 vCPUs (Intel Xeon).", "Together these used 66 vCPU-minutes."]}}